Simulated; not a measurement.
{"formula": "BaS", "space_group": "Pm-3m", "property": "Seebeck coefficient against doping and temperature", "of": {"carriers": "electrons"}, "method": {"name": "Boltzmann equation at a constant relaxation time, on r²SCAN's bands with spin–orbit coupling and without rVV10", "program": "The DFT code and BoltzTraP2 26.3.1", "known_error": "In our only tests with gaps over 1 eV in r²SCAN, on three oxides and TiCoSb, whose gaps reach 2.2 eV, it fell short of all 14 measured coefficients, typically by a third."}, "notes": ["BoltzTraP2 interpolated the bands from 146 k-points that symmetry leaves distinct, and misses further points near the edges by about 2 meV.", "Each mass is that of one parabolic band with as many electrons and the same conductivity or Seebeck coefficient.", "While one sign of carrier conducts, the coefficient depends on how the relaxation time changes with energy, and not on its length. The second set of values has scattering in proportion to the density of states, which in doped crystals missed measurements by more, nearly always falling short, and sometimes had the wrong sign.", "The highest power factor is sought among the dopings of 10¹⁷ to 10²¹ per cm³ that give the coefficient the carriers' own sign, and leave the Fermi level within 0.5 eV of the gap.", "Doping only moves the Fermi level in the static crystal's bands, which is crude at 10²¹ per cm³. Phonon drag and polarons are left out, and whether the crystal can be so doped or so heated isn't calculated.", "The remaining notes are on the crystal's structure and ground state.", "The gap in r²SCAN+rVV10 is typically 20 to 30% too narrow, by our tests."], "values": {"net_doping_per_cm3": [1e+18, 1e+19, 1e+20, 1e+21], "seebeck_coefficient_microvolt_per_K": {"300 K": [-473, -277, -108, -28], "600 K": [-563, -366, -180, -56], "900 K": [-619, -421, -230, -81]}, "seebeck_coefficient_with_scattering_by_density_of_states_microvolt_per_K": {"300 K": [-425, -232, -74, -15], "600 K": [-514, -317, -136, -31], "900 K": [-567, -370, -181, -47]}, "conductivity_over_relaxation_time_1e18_per_ohm_m_s": {"300 K": [0.065, 0.65, 6.2, 53], "600 K": [0.061, 0.61, 5.9, 52], "900 K": [0.059, 0.58, 5.7, 52]}, "fermi_level_above_the_conduction_band_bottom_eV": {"300 K": [-0.08, -0.01, 0.08, 0.38], "600 K": [-0.21, -0.09, 0.06, 0.38], "900 K": [-0.37, -0.18, 0.01, 0.36]}, "conductivity_mass_in_electron_masses": {"300 K": [0.43, 0.43, 0.46, 0.53], "600 K": [0.46, 0.46, 0.48, 0.54], "900 K": [0.48, 0.48, 0.49, 0.54]}, "seebeck_mass_in_electron_masses": {"300 K": [0.85, 0.85, 0.85, 0.94], "600 K": [0.86, 0.86, 0.87, 0.94], "900 K": [0.88, 0.88, 0.89, 0.94]}, "highest_power_factor_over_relaxation_time_1e10_W_per_m_K2_s": {"300 K": 7.4, "600 K": 20, "900 K": 38}, "doping_at_that_power_factor_per_cm3": {"300 K": 6e+19, "600 K": 2e+20, "900 K": 4e+20}, "seebeck_coefficient_at_that_power_factor_microvolt_per_K": {"300 K": -139, "600 K": -129, "900 K": -130}, "gap_of_these_bands_eV": 1.9}, "structure": {"cell": {"a": 3.811}, "sites": [["Ba", "1a", 0, 0, 0], ["S", "1b", 0.5, 0.5, 0.5]], "relaxed_in": "r²SCAN+rVV10", "starting_structure": "a calculated one from the Materials Cloud three-dimensional crystals database, as copied in the data set Massive Atomic Diversity"}, "ground_state": {"method": "r²SCAN+rVV10", "program": "dft", "energy_above_hull_meV_per_atom": 158, "magnetic_order": "none"}, "notes_on_the_results": {"notes": ["The bands have a gap of 1.90 eV, against a gap of 1.91 eV without spin–orbit coupling.", "Within 0.3 eV of their bottom, the conduction bands have minima at Γ (one valley, shared by 2 bands).", "The remaining notes are on the crystal's structure and ground state.", "The crystal lies 158 meV per atom above another structure of this formula, a measured one (COD 9008600) in space group Fm-3m."]}, "run_times": {"this_property": ["r²SCAN single point, 2 runs (2 atoms): 3 s (256 k-points) and 4 s (686 k-points) on 4 vCPUs (Intel Xeon 6975P-C).", "r²SCAN single point with band energies, 2 runs (2 atoms, 256 k-points): 4 s (bands at 20 k-points) and 5 s (bands at 72 k-points) on 4 vCPUs (Intel Xeon).", "r²SCAN+SOC single point with band energies, 3 runs (2 atoms, 256 k-points): from 9 s (bands at 57 k-points) to 15 s (bands at 40 k-points) on 4 vCPUs (Intel Xeon), summing to 36 s.", "BoltzTraP2, band interpolation and Boltzmann transport (2 atoms, 5 bands, 146 irreducible k-points): 6 s on 4 vCPUs (AMD EPYC).", "BoltzTraP2, band interpolation and search for valleys (2 atoms, 5 bands, 146 irreducible k-points): 4 s on 4 vCPUs (AMD EPYC).", "Together these used 4.1 vCPU-minutes."]}}